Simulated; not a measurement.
{"formula": "GeTe", "space_group": "Fm-3m", "property": "the electronic and static permittivities, Born charges and optical vibrations at Γ", "method": {"name": "the dielectric response, starting from the crystal as relaxed in r²SCAN+rVV10", "program": "our DFT code", "as_run": ["Our DFT code calculated the response to a field by perturbation theory in r²SCAN, and the vibrations at Γ from displacements in r²SCAN+rVV10, for the relaxed crystal."], "in_general": "Perturbation theory gives the electronic permittivity and, except in most magnets, the Born charges. Where it can't take the ground state's functional, another stands in. Harmonic vibrations give the ions' part. Against measurements, r²SCAN's electronic permittivity was typically 5% off (HSE06's 2%), at worst 31% high or 66% low, and the top frequency 3%. Across 120 crystals, r²SCAN's static permittivity was typically 4% off below 20, and 21% above. Our DFT code gives the electrons' response and force constants. A repeat uses VASP. Our own scripts take slopes where runs give only forces or Berry phases, impose symmetry and sum rules, find the modes, and apply Gonze and Lee's formulas.", "caveats": ["In our tests r²SCAN's ε∞ was 7% above measurement in GaAs, but 29% in Cu₂O, whose band edge has d states.", "At room temperature the crystal is rhombohedral, so a measurement may be of that form and not of this one."]}, "notes": ["Our DFT code calculated the response to a field by perturbation theory in r²SCAN, and the vibrations at Γ from displacements in r²SCAN+rVV10, for the relaxed crystal."], "caution": "Some of these results are doubtful; see the notes after them.", "structure": {"cell": {"a": 5.945}, "sites": [["Ge", "4a", 0, 0, 0], ["Te", "4b", 0.5, 0.5, 0.5]], "relaxed_in": "r²SCAN+rVV10", "starting_structure": "a calculated one from the Materials Project"}, "values": {"electronic_permittivity": null, "static_permittivity": null, "refractive_index": null, "birefringence": null, "lowest_optical_vibration_at_Γ_in_cm⁻¹": null, "highest_vibration_at_Γ_without_the_longitudinal_shift_in_cm⁻¹": null, "highest_vibration_at_Γ_with_the_longitudinal_shift_in_cm⁻¹": null}, "notes_on_the_results": {"notes": ["This tool's values are printed only as calculated, and are too unsure to count as results. In r²SCAN+rVV10 the least direct gap is only 0.12 eV, under our limit of 0.3 eV, below which the response to a field may not be converged.", "Electronic permittivity ε∞, with the ions held: 99.44. Well below the gap and above the vibrations, the mean gives a refractive index of 9.972. In r²SCAN, whose gaps are usually too narrow, the least direct gap is only 0.12 eV, so the index and the figures that follow from it may be too large. In our tests r²SCAN's ε∞ was 7% above measurement in GaAs, but 29% in Cu₂O, whose band edge has d states.", "Born charges in e, as means over directions: Ge +10.73, Te −10.73.", "The static permittivity is too unsure to count as a result. A vibration at Γ is imaginary, at 117i cm⁻¹, so in r²SCAN+rVV10 the crystal would distort, unless zero-point motion or heat holds it. The ions' response holds only at a minimum. Moving the atoms along the vibration at 117i cm⁻¹ would lower the space group to I4mm, R3m or Imm2, or further, depending on how its components are combined. From the electrons and the real vibrations alone, the static permittivity would be 99.4.", "Optical vibrations at Γ, without the longitudinal shift, in cm⁻¹: 117i* (×3). Those marked * are infrared-active. With the field that a long polar wave brings, the highest frequency in any direction is 98 cm⁻¹."], "on_the_method": {"caveats": ["This tool's values are printed only as calculated, and are too unsure to count as results.", "In r²SCAN, whose gaps are usually too narrow, the least direct gap is only 0.12 eV, so the index and the figures that follow from it may be too large.", "The static permittivity is too unsure to count as a result. A vibration at Γ is imaginary, at 117i cm⁻¹, so in r²SCAN+rVV10 the crystal would distort, unless zero-point motion or heat holds it."]}}, "run_times": {"this_calculation": ["Our DFT code, r²SCAN+rVV10 finite-difference Γ-point phonons with their ground state (2 atoms, 9×9×9 k-mesh): 23 s on 4 vCPUs (Intel Xeon).", "Our DFT code, r²SCAN DFPT permittivity and Born charges with their ground state (2 atoms, 9×9×9 k-mesh, 18×18×18 non-uniform k-mesh for the field's response in a reduced basis): 85 s on 4 vCPUs (Intel Xeon).", "Together these used 7.2 vCPU-minutes."]}}